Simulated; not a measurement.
{"formula": "TiTaCo2", "space_group": "P4/mmm", "property": "optical response and colour of a metal", "method": {"name": "r²SCAN", "program": "dft", "known_error": "In our tests on 21 metals, its reflectance near 633 nm missed the measured one by 4 percentage points in the median, but by 19 to 28 in copper, TiN and AuAl₂, and in an earlier test by 38 in VN."}, "notes": ["The spectrum is that of independent particles, without local fields or spin–orbit coupling. The free electrons' damping isn't calculated, but taken as 0.1 eV. The transitions between bands are smeared by 0.1 eV, and their lifetimes, which would smooth peaks and dips, are left out.", "A reflectance is a flat surface's at normal incidence, and the colour is that of its mirror reflection in daylight. They and ε are means over polarisations. The film is free-standing and has that mean ε, and the sunlight is AM1.5G. The sphere is far smaller than the wavelength, and a value for a range is a mean over photon energy.", "These are the figures of the magnetic order that is given, and can change much with that order. The plasma energy and colour can be far off if the moments are false.", "The lowest plasmon is taken as the first energy at which ε₁ rises through zero with an ε₂ under 2, or under 5 if that zero is sharp. The strongest peak of energy loss can lie far higher. Over 8 eV ε₁ often grazes zero, so the plasmon can be many eV wide, and another zero could have counted. Its energy hasn't been tested against measurement.", "The remaining notes are on the crystal's structure and ground state.", "r²SCAN puts the magnetic metals Cr, Fe and Co too low in energy beside many of their compounds, so one that has been made can seem unstable, most of all where that element is among its competing phases.", "r²SCAN can give a metal moments that are too large, or that the real one lacks, and can choose the wrong order."], "values": {"unscreened_plasma_energy_of_free_electrons_eV": 4.05, "least_unscreened_plasma_energy_over_polarisations_eV": 3.94, "polarisation_of_plasmon_and_onset": "none, as they are those of the mean ε", "lowest_plasmon_eV": 16.63, "interband_onset_eV": null, "reflectance_percent": {"450 nm": 50, "550 nm": 48, "633 nm": 48, "650 nm": 48}, "permittivity_at_633_nm": {"ε1": 10, "ε2": 19}, "interband_ε2": {"0.5 eV": 35, "0.75 eV": 34, "1 eV": 24, "1.25 eV": 18, "1.5 eV": 17, "2 eV": 19, "3 eV": 23, "5 eV": 12}, "colour_CIELAB": {"L*": 75, "a*": 1, "b*": -2, "C*": 2}, "sunlight_absorbed_by_an_opaque_piece_percent": 48, "daylight_through_a_10_nm_film_percent": 22, "width_of_hyperbolic_range_eV": 0.0, "absorption_of_a_small_sphere_in_water_um2_per_um3": {"400 to 700 nm": 8.9, "700 to 1350 nm": 5.7}, "mean_interband_ε2_from_800_to_2500_nm": 25}, "structure": {"cell": {"a": 3.026, "c": 6.075}, "sites": [["Ti", "1a", 0, 0, 0], ["Ta", "1b", 0, 0, 0.5], ["Co", "2h", 0.5, 0.5, 0.2418]], "relaxed_in": "r²SCAN", "starting_structure": "a calculated one from the Alexandria database"}, "ground_state": {"method": "r²SCAN", "program": "dft", "energy_above_hull_meV_per_atom": 9, "magnetic_order": "ferromagnetic"}, "notes_on_the_results": {"notes": ["The free electrons' plasma energy is 4.05 eV (4.1 across c and 3.9 along c). The mean ε₁ first rises through zero at 1.12 eV, but with an ε₂ of 22 that is too damped to count as a plasmon. The lowest zero that is sharp, or has little loss, is the plasmon at 16.63 eV.", "Up to 8 eV, the mean ε₂ of the transitions between bands has a local peak of 24 at 3.2 eV. It is already over 1 at 0.3 eV, the lowest energy that is looked at, so no onset is given. A clear window, in which it stays under 1 just above the plasmon, is looked for only where the plasmon lies under 5 eV.", "The absorption of a small sphere of it in water has no strong, clear peak between 0.5 and 5 eV, but rises to 44 μm² per μm³ by 5 eV. The sphere's plasmon needs ε₁ near −3.5 and a small ε₂."]}, "run_times": {"this_property": ["r²SCAN single point with independent-particle optics (4 atoms, 3,872 k-points, 968-point k-mesh for the optics, 70 bands, k·p interpolation between the k-points, spin-polarised): 60 s on 4 vCPUs (AMD EPYC)."]}}